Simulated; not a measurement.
{"formula": "Ga4SnSb2Se", "space_group": "I-42m", "property": "point defect", "of": {"defect": "Se vacancy"}, "method": {"name": "r²SCAN+rVV10 supercell at one k-point, searched from several starting structures in PBEsol, corrected for its size, and set against HSE06's band edges", "program": "VASP 6.6.1, with our DFT code for the band edges and the permittivity, and pydefect 0.10.1 for the correction", "known_error": "Seven anion vacancies' levels were 0.6 eV from measured ones on average; formation energies were 0.5 eV off for Schottky and Frenkel pairs, nearly all in halides, and a like calculation of neutral oxygen vacancies was 0.8 eV off."}, "notes": ["The remaining notes are on the crystal's structure and ground state.", "The ground state's two gaps alone don't show whether spin–orbit coupling has inverted the bands.", "With spin–orbit coupling a gap in r²SCAN+rVV10 is usually too narrow, unless the bands are inverted, so it needn't be nearer the real one than the gap without."], "caution": "Some of these results are doubtful; see the notes after them.", "values": {"host_band_gap_eV": 0.67, "stable_charges": [0, -2], "transition_levels": [{"charges": "0/-2", "above_valence_band_eV": 0.4, "below_conduction_band_eV": 0.27}], "formation_energy_with_fermi_level_at_valence_band_top_eV": {"+2": 2.18, "+1": 2.4, "0": 1.93, "-1": 2.56, "-2": 2.74}, "formation_energy_with_fermi_level_in_mid_gap_eV": 1.93, "growth_for_these_energies": {"favours_the_defect": "most", "chemical_potentials_from_elements_at_0_K_eV": {"Se": -1.35}, "in_equilibrium_with": ["the phases into which the crystal would decompose, in its place", "elemental Ga", "solid GaSe from the Materials Project"]}, "capture_of_a_carrier": {"charge_before": -1, "captures": "electron", "zero_phonon_line_eV": 0.5, "relaxation_energy_eV": 0.6, "mean_phonon_energy_meV": 7, "huang_rhys_factor": 85.8, "classical_barrier_to_nonradiative_capture_eV": 0.0, "emission_peak_if_radiative_eV": null, "emission_width_at_300_K_eV": null}}, "structure": {"cell": {"a": 6.032, "c": 12.081}, "sites": [["Ga", "8i", 0.2473, 0.2473, 0.3778], ["Sn", "2a", 0, 0, 0], ["Sb", "4d", 0, 0.5, 0.25], ["Se", "2b", 0, 0, 0.5]], "relaxed_in": "r²SCAN+rVV10", "starting_structure": "a calculated one from the Alexandria database"}, "ground_state": {"method": "r²SCAN+rVV10", "program": "our DFT code", "energy_above_hull_meV_per_atom": 47, "magnetic_order": "none"}, "notes_on_the_results": {"notes": ["Charges from +2 to −2 were calculated, in a supercell of 48 atoms whose images lie 11.3 Å apart. There, at one mean-value k-point, away from Γ, VASP relaxed 13 defect structures with PBEsol, and then, with r²SCAN+rVV10, the best at each charge that the defect held. A relaxation stops, often at its first step in the second functional, once it is predicted to gain under 4 meV more in the first or 8 meV in the second, and that gain is counted. One that runs out of steps may have up to 50 meV left. The size correction (after Kumagai and Oba) uses a static permittivity of 16.0 to 17.5 by axis, from our DFT code's perturbation theory with r²SCAN. That functional gives this crystal a direct gap of only 0.35 eV, so the permittivity is a rough one, from a coarse k-mesh that avoids the points of high symmetry.", "Aligned by the mean electrostatic potential, HSE06's valence-band top lies 0.12 eV below r²SCAN+rVV10's, and its conduction-band bottom 0.22 eV above r²SCAN+rVV10's, whose gap is 0.34 eV with the supercell's settings. These values leave out spin–orbit coupling, which narrows the ground state's gap by 0.12 eV. Unless it is said below, a deep level stays put while those edges move, so its depth changes by that edge's shift.", "The level (0/−2) takes more than one electron at once (negative U), and there the charge −1 lies 0.23 eV higher. No positive state was found to be stable in the gap (though the crossing (+2/0) lies only 0.13 eV inside the valence band).", "At a charge of 0, its 4 nearest Ga (at first 2.57 Å away) move by up to 0.5 Å outwards and 0.6 Å inwards. At a charge of −2, its 4 nearest Ga (at first 2.57 Å away) move about 0.55 Å inwards.", "At a charge of +2 it or the atoms near it can rearrange, but the best such structure that was found misses being stable by 0.25 eV where it comes nearest: its 4 nearest Ga (at first 2.57 Å away) move about 0.5 Å outwards.", "These energies put the crystal 47 meV per atom above its competing phases of other formulas, so it is taken as level with them, which narrows the chemical potentials' range or fixes them.", "At a charge of −1 the defect can capture an electron from the conduction-band bottom, which frees 0.50 eV. The atoms then move, by 12.3 amu^½ Å in mass-weighted distance, and give 0.60 eV to phonons, which is more than that, so it gives off no light. Of that relaxation, 0.06 eV is the correction for the cell's size, mostly for the ions' polarisation beyond it. The motion and its forces are only those within the cell. By the forces that set off that motion, the phonons' mean energy is 7 meV, and so the Huang–Rhys factor is 86. The two states' parabolas cross 0.00 eV up, which is the classical barrier to capture without light. Any error in HSE06's gap passes into these energies. This capture is at the level (−1/−2), 0.17 eV above the valence-band top and 0.50 eV below the conduction-band bottom. That isn't among the levels above, since the state at a charge of −1 misses being stable by 0.23 eV where it comes nearest. In that state, with one unpaired electron, its 4 nearest Ga (at first 2.57 Å away) move by up to 0.4 Å outwards and 0.7 Å inwards. Stiff modes rule the phonons' mean energy, so the Huang–Rhys factor is a lower bound. In our tests in GaN, this method's emission peaks were 0.15 to 0.9 eV too low.", "That near the conduction-band bottom, and at so high a charge, (0/−2) may not lie in the gap at all, given the error of the correction for the cell's size.", "At a charge of +1, where it isn't stable, the last carriers may be the band's own, which only so small a cell holds near the defect.", "The remaining notes are on the crystal's structure and ground state.", "In r²SCAN+rVV10, a gap as narrow as this crystal's is often half the real one, or less."]}, "run_times": {"this_property": ["Our DFT code, r²SCAN single point, 2 runs (8 atoms): 7 s (75 k-points) and 12 s (200 k-points) on 4 vCPUs (AMD EPYC).", "Our DFT code, r²SCAN single point with band energies, 4 runs (8 atoms, 5×5×5 k-mesh): from 6 s (bands at 4 k-points) to 19 s (bands at 70 k-points) on 4 vCPUs, summing to 44 s.", "Our DFT code, HSE06 single point with band energies (8 atoms, 75 k-points, bands at 2 k-points): 41 s on 16 vCPUs (AMD EPYC).", "Our DFT code, r²SCAN DFPT permittivity and Born charges with their ground state (8 atoms, 75 k-points): 9.6 min on 4 vCPUs (AMD EPYC 9R45).", "Our DFT code, r²SCAN DFPT Γ-point phonons with their ground state (8 atoms, 75 k-points): 12 min on 16 vCPUs (AMD EPYC).", "pydefect, finite-size charge corrections, 16 runs: 2 s each on 4 vCPUs, summing to 32 s.", "Its runs, timed or not, include those on the perfect crystal, and any on an element, but not those behind its hull of competing phases."]}}